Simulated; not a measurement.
{"formula": "SrAlCmO4", "space_group": "I4mm", "property": "relaxed structure and formation energy", "method": {"name": "r²SCAN", "program": "dft", "known_error": "On compounds of Pa to Cm in our tests, with or without rVV10, it missed over 50 measured formation enthalpies by 0.07 to 0.08 eV per atom and 147 volumes by 2.2% on average."}, "notes": ["DFT took every step of the relaxation. No distortion of lower symmetry was looked for, except any that an order of spins or orbitals brings, so the crystal may be unstable against one.", "The values with spin–orbit coupling rest on a further run, with no atom moved and the spins started along c. All the others leave it out. With Pa to Cm we haven't tested the coupling's effect on the formation energy against measurement, and it can differ much between functionals and between programs.", "The hull is built from a list of measured and predicted phases of these elements, in the same method. Most of those were relaxed by a learned potential and then loosely by DFT, which in a few left the potential's cell as it was.", "In our tests the cohesive energies of Th to Cm missed by up to 1 eV per atom.", "The density takes Cm's mass number as 247.", "A label such as O1 counts that element's sites, in the structure's order.", "Our list of phases has no other structure of this formula, so none was compared.", "Nearly all the compounds of Cm from which the hull is built are copies of like elements' compounds, so a missing competing phase is likelier than usual.", "Curium has no stable isotope, so this crystal is radioactive.", "Its gap is called direct or indirect in the zone of the magnetic cell, which is twice as large as the crystal's primitive cell and folds its bands.", "The gap in r²SCAN is typically 20 to 30% too narrow, by our tests.", "With spin–orbit coupling a gap in r²SCAN is usually too narrow, so it needn't be nearer the real one than the gap without.", "r²SCAN can choose the wrong magnetic order, or give one to a crystal that really has none."], "values": {"formation_energy_eV_per_atom": -3.36, "energy_above_hull_meV_per_atom": 3, "cohesive_energy_eV_per_atom": 6.29, "band_gap_eV": 3.52, "gap_is_direct": false, "least_direct_gap_eV": 3.57, "density_g_per_cm3": 8.25, "volume_Å3_per_atom": 12.24, "magnetic_order": "antiferromagnetic", "kind_of_order_is_decided_in_this_method": true, "net_moment_μB_per_formula_unit": 0.0, "formation_energy_with_spin_orbit_eV_per_atom": -3.349, "band_gap_with_spin_orbit_eV": 3.21, "dimensions_of_bonding": 3, "is_polar": true, "nearest_neighbours_Å": {"Al–O": 1.87, "Cm–O": 2.39, "Sr–O": 2.41}, "neighbours": {"Sr": "9 O (1 at 2.41, 4 at 2.63 and 4 at 2.65 Å)", "Al": "6 O (4 at 1.87, 1 at 1.99 and 1 at 2.02 Å) [AlO₆ octahedron, angles 86 to 94°]", "Cm": "9 O (1 at 2.39, 4 at 2.49 and 4 at 2.65 Å)", "O1": "1 Al at 2.02 Å, 1 Sr at 2.41 Å and 4 Cm at 2.65 Å", "O2": "1 Al at 1.99 Å, 1 Cm at 2.39 Å and 4 Sr at 2.65 Å", "O3": "2 Al at 1.87 Å (173° apart), 2 Cm at 2.49 Å and 2 Sr at 2.63 Å"}, "shortest_distances_of_other_pairs_Å": {"Sr–Al": 3.15, "Al–Cm": 3.18, "Sr–Cm": 3.5, "Sr–Sr": 3.73, "Al–Al": 3.73, "Cm–Cm": 3.73}, "lowest_mixture_of_other_formulas": [{"formula": "SrAl2Cm2O7", "space_group": "I4/mmm", "share_of_atoms": 0.857, "formation_energy_eV_per_atom": -3.428, "structure_is_by_analogy": true}, {"formula": "SrO", "space_group": "Fm-3m", "share_of_atoms": 0.143, "formation_energy_eV_per_atom": -2.976, "structure_is_from": "the Materials Project"}], "energy_above_that_mixture_meV_per_atom": 3}, "structure": {"cell": {"a": 3.731, "c": 12.317}, "sites": [["Sr", "2a", 0, 0, 0], ["Al", "2a", 0, 0, 0.3595], ["Cm", "2a", 0, 0, 0.7156], ["O", "2a", 0, 0, 0.1955], ["O", "2a", 0, 0, 0.5213], ["O", "4b", 0, 0.5, 0.3496]], "relaxed_in": "r²SCAN", "before_relaxation": {"source": "a guess, made by putting other elements into another crystal's structure, with its cell estimated from like compounds, by learned potentials and a fit to DFT's volumes", "space_group": "I4mm", "cell": {"a": 3.724, "c": 12.331}, "sites": [["Sr", "2a", 0, 0, 0], ["Al", "2a", 0, 0, 0.3584], ["Cm", "2a", 0, 0, 0.7159], ["O", "2a", 0, 0, 0.1947], ["O", "2a", 0, 0, 0.5234], ["O", "4b", 0, 0.5, 0.3483]]}}, "notes_on_the_results": {"notes": ["Through its 9 O, Sr shares faces with 4 Sr, 4 Al and 1 Cm, edges with 4 Cm, and corners with 4 Sr, 1 Al and 4 Cm. Through its 6 O, Al shares faces with 4 Sr and 4 Cm, and corners with 1 Sr, 4 Al (Al–O–Al 173°) and 1 Cm. Through its 9 O, Cm shares faces with 1 Sr, 4 Al and 4 Cm, edges with 4 Sr, and corners with 4 Sr, 1 Al and 4 Cm.", "The formation energy is relative to fcc Sr (ferromagnetic in r²SCAN, unlike the real metal; the moments lower that metal by about 8 meV per Sr atom), fcc Al, antiferromagnetic distorted double hcp Cm and O₂ molecules.", "The relaxed crystal is itself among the listed phases, one built by analogy with a form of SrSmAlO₄."]}, "run_times": {"relaxation_and_ground_state": ["r²SCAN single point, 9 runs (spin-polarised): from 19 s (7 atoms, 100 k-points, light settings) to 73 s (14 atoms, 200 k-points) on 4 vCPUs (Intel Xeon), summing to 5.4 min.", "r²SCAN relaxation (7 atoms, 100 k-points, spin-polarised, 9 steps): 99 s on 4 vCPUs (Intel Xeon).", "r²SCAN single point with band energies, 2 runs (14 atoms, 200 k-points, spin-polarised): 7 s (bands at 12 k-points) and 38 s (bands at 63 k-points) on 16 vCPUs.", "r²SCAN single point with band energies (14 atoms, 36 k-points, bands at 11 k-points, spin-polarised): 38 s on 4 vCPUs (Intel Xeon).", "r²SCAN+SOC single point with band energies, 2 runs (14 atoms, 36 k-points): 41 s (bands at 11 k-points) and 4.8 min (with a search for the band edges over many further k-points) on 16 vCPUs (Intel Xeon).", "Together these used 2.2 vCPU-hours."]}}